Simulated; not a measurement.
{"series": "A molecule parts over two of the surface's atoms (the etchant: HF; the proton's relay: H₂O; the atoms to which its halves are drawn: a cation and NH₂)", "what_changes": "the surface and its site", "about": "These values are gathered from the members' own records, and the series may have further members that aren't given here. A pair of members is compared in the methods that have both. The methods disagree on it if two put it in opposite orders, each by more than any stated margin, and it's otherwise too close to tell if one is within that margin. Signs are counted likewise. A percentage is null where the mean size is within the margin. Agreement between methods doesn't show that they're right.", "quantities": [{"quantity": "the barrier from the lowest earlier minimum on the surface to the saddle, in eV", "methods_and_checks": ["Plane-wave PAW DFT on slabs in VASP 6.6.1, with no zero-point terms. A learned potential proposed the structures, r²SCAN+rVV10 converged them, and any other method is a single point on those. This sort of step hasn't been checked against measurements. Where 17 saddles from the same search were set against experiments, mostly for small molecules on silicon and metals, r²SCAN+rVV10's energy from the gas was off by 0.38 eV on average (70% of their mean size), and too low in 16. These checks, and any counts of repeated searches, are from calculations in our DFT code, another code. The quickest 26 of 28 steps that were searched afresh in both codes had the same sort of outcome, though in one a search found only a part of the path. Their r²SCAN+rVV10 barriers and other energies differed by a mean 0.018 eV (under 2%), and by at most 0.05 eV but for two reaction energies (0.13 and 0.28 eV), whose searches probably found different products. The other 2 weren't compared. RPBE has no dispersion term, so can put a state that dispersion binds, as it does a large adsorbed molecule, far too high. The methods' agreement is therefore also counted without it."], "members": [{"member": "AlN(0001), with NH₂ on three in four of the top Al atoms and NH₃ on the rest; Al and NH₂", "note": "Its own record lists a doubt.", "r²SCAN+rVV10": 1.57, "HSE06-D3(BJ)": 1.61, "rev-vdW-DF2": 1.61, "RPBE": 1.93}, {"member": "AlN(10-10), with one NH₂ on each top Al and one H on each top N; Al and NH₂", "r²SCAN+rVV10": 0.32, "HSE06-D3(BJ)": 0.41, "rev-vdW-DF2": 0.4, "RPBE": 0.51}, {"member": "GaN(10-10), with one NH₂ on each top Ga and one H on each top N; Ga and NH₂", "r²SCAN+rVV10": 0.34, "HSE06-D3(BJ)": 0.41, "rev-vdW-DF2": 0.42, "RPBE": 0.56}], "agreement": {"margin": 0.03, "all methods but RPBE": {"on_each_member's_sign": {"agree": 3, "disagree": 0}, "on_each_pair's_order": {"agree": 2, "disagree": 0, "too_close_to_tell": 1}}, "all methods": {"on_each_member's_sign": {"agree": 3, "disagree": 0}, "on_each_pair's_order": {"agree": 2, "disagree": 0, "too_close_to_tell": 1}}, "HSE06-D3(BJ) against r²SCAN+rVV10": {"on_each_member's_sign": {"agree": 3, "disagree": 0}, "on_each_pair's_order": {"agree": 2, "disagree": 0, "too_close_to_tell": 1}, "mean_difference": 0.0667, "mean_absolute_difference_as_percent_of_the_mean_size": 9.0, "mean_absolute_difference_in_changes_between_members_as_percent_of_their_mean_size": 4.0}, "rev-vdW-DF2 against r²SCAN+rVV10": {"on_each_member's_sign": {"agree": 3, "disagree": 0}, "on_each_pair's_order": {"agree": 2, "disagree": 0, "too_close_to_tell": 1}, "mean_difference": 0.0667, "mean_absolute_difference_as_percent_of_the_mean_size": 9.0, "mean_absolute_difference_in_changes_between_members_as_percent_of_their_mean_size": 3.2}, "RPBE against r²SCAN+rVV10": {"on_each_member's_sign": {"agree": 3, "disagree": 0}, "on_each_pair's_order": {"agree": 2, "disagree": 0, "too_close_to_tell": 1}, "mean_difference": 0.257, "mean_absolute_difference_as_percent_of_the_mean_size": 34.5, "mean_absolute_difference_in_changes_between_members_as_percent_of_their_mean_size": 13.6}}}, {"quantity": "the largest rise on the whole way from the reactants to the products, any desorption included, in eV", "methods_and_checks": ["Plane-wave PAW DFT on slabs in VASP 6.6.1, with no zero-point terms. A learned potential proposed the structures, r²SCAN+rVV10 converged them, and any other method is a single point on those. This sort of step hasn't been checked against measurements. Where 17 saddles from the same search were set against experiments, mostly for small molecules on silicon and metals, r²SCAN+rVV10's energy from the gas was off by 0.38 eV on average (70% of their mean size), and too low in 16. These checks, and any counts of repeated searches, are from calculations in our DFT code, another code. The quickest 26 of 28 steps that were searched afresh in both codes had the same sort of outcome, though in one a search found only a part of the path. Their r²SCAN+rVV10 barriers and other energies differed by a mean 0.018 eV (under 2%), and by at most 0.05 eV but for two reaction energies (0.13 and 0.28 eV), whose searches probably found different products. The other 2 weren't compared. RPBE has no dispersion term, so can put a state that dispersion binds, as it does a large adsorbed molecule, far too high. The methods' agreement is therefore also counted without it."], "members": [{"member": "AlN(0001), with NH₂ on three in four of the top Al atoms and NH₃ on the rest; Al and NH₂", "note": "Its own record lists a doubt.", "r²SCAN+rVV10": 1.57, "HSE06-D3(BJ)": 1.61, "rev-vdW-DF2": 1.61, "RPBE": 1.97}, {"member": "AlN(10-10), with one NH₂ on each top Al and one H on each top N; Al and NH₂", "r²SCAN+rVV10": 0.32, "HSE06-D3(BJ)": 0.41, "rev-vdW-DF2": 0.4, "RPBE": 0.51}, {"member": "GaN(10-10), with one NH₂ on each top Ga and one H on each top N; Ga and NH₂", "note": "It includes the relay's own desorption. In r²SCAN+rVV10 its surface after the step lies 0.16 eV above the lowest product found, so a better way to the gas may need up to that much less.", "r²SCAN+rVV10": 0.99, "HSE06-D3(BJ)": 0.9, "rev-vdW-DF2": 0.88, "RPBE": 0.61}], "agreement": {"margin": 0.03, "all methods but RPBE": {"on_each_member's_sign": {"agree": 3, "disagree": 0}, "on_each_pair's_order": {"agree": 3, "disagree": 0}}, "all methods": {"on_each_member's_sign": {"agree": 3, "disagree": 0}, "on_each_pair's_order": {"agree": 3, "disagree": 0}}, "HSE06-D3(BJ) against r²SCAN+rVV10": {"on_each_member's_sign": {"agree": 3, "disagree": 0}, "on_each_pair's_order": {"agree": 3, "disagree": 0}, "mean_difference": 0.0133, "mean_absolute_difference_as_percent_of_the_mean_size": 7.6, "mean_absolute_difference_in_changes_between_members_as_percent_of_their_mean_size": 14.4}, "rev-vdW-DF2 against r²SCAN+rVV10": {"on_each_member's_sign": {"agree": 3, "disagree": 0}, "on_each_pair's_order": {"agree": 3, "disagree": 0}, "mean_difference": 0.00333, "mean_absolute_difference_as_percent_of_the_mean_size": 8.0, "mean_absolute_difference_in_changes_between_members_as_percent_of_their_mean_size": 15.2}, "RPBE against r²SCAN+rVV10": {"on_each_member's_sign": {"agree": 3, "disagree": 0}, "on_each_pair's_order": {"agree": 3, "disagree": 0}, "mean_difference": 0.07, "mean_absolute_difference_as_percent_of_the_mean_size": 33.7, "mean_absolute_difference_in_changes_between_members_as_percent_of_their_mean_size": 62.4}}}, {"quantity": "the saddle's energy from the gas, in eV", "methods_and_checks": ["Plane-wave PAW DFT on slabs in VASP 6.6.1, with no zero-point terms. A learned potential proposed the structures, r²SCAN+rVV10 converged them, and any other method is a single point on those. This sort of step hasn't been checked against measurements. Where 17 saddles from the same search were set against experiments, mostly for small molecules on silicon and metals, r²SCAN+rVV10's energy from the gas was off by 0.38 eV on average (70% of their mean size), and too low in 16. These checks, and any counts of repeated searches, are from calculations in our DFT code, another code. The quickest 26 of 28 steps that were searched afresh in both codes had the same sort of outcome, though in one a search found only a part of the path. Their r²SCAN+rVV10 barriers and other energies differed by a mean 0.018 eV (under 2%), and by at most 0.05 eV but for two reaction energies (0.13 and 0.28 eV), whose searches probably found different products. The other 2 weren't compared. RPBE has no dispersion term, so can put a state that dispersion binds, as it does a large adsorbed molecule, far too high. The methods' agreement is therefore also counted without it."], "members": [{"member": "AlN(0001), with NH₂ on three in four of the top Al atoms and NH₃ on the rest; Al and NH₂", "note": "Its own record lists a doubt.", "r²SCAN+rVV10": 0.2, "HSE06-D3(BJ)": 0.39, "rev-vdW-DF2": 0.35, "RPBE": 1.3}, {"member": "AlN(10-10), with one NH₂ on each top Al and one H on each top N; Al and NH₂", "r²SCAN+rVV10": -1.33, "HSE06-D3(BJ)": -1.12, "rev-vdW-DF2": -1.16, "RPBE": -0.26}, {"member": "GaN(10-10), with one NH₂ on each top Ga and one H on each top N; Ga and NH₂", "r²SCAN+rVV10": -1.43, "HSE06-D3(BJ)": -1.18, "rev-vdW-DF2": -1.19, "RPBE": -0.28}], "agreement": {"margin": 0.03, "all methods but RPBE": {"on_each_member's_sign": {"agree": 3, "disagree": 0}, "on_each_pair's_order": {"agree": 2, "disagree": 0, "too_close_to_tell": 1}}, "all methods": {"on_each_member's_sign": {"agree": 3, "disagree": 0}, "on_each_pair's_order": {"agree": 2, "disagree": 0, "too_close_to_tell": 1}}, "HSE06-D3(BJ) against r²SCAN+rVV10": {"on_each_member's_sign": {"agree": 3, "disagree": 0}, "on_each_pair's_order": {"agree": 3, "disagree": 0}, "mean_difference": 0.217, "mean_absolute_difference_as_percent_of_the_mean_size": 22.0, "mean_absolute_difference_in_changes_between_members_as_percent_of_their_mean_size": 3.7}, "rev-vdW-DF2 against r²SCAN+rVV10": {"on_each_member's_sign": {"agree": 3, "disagree": 0}, "on_each_pair's_order": {"agree": 2, "disagree": 0, "too_close_to_tell": 1}, "mean_difference": 0.187, "mean_absolute_difference_as_percent_of_the_mean_size": 18.9, "mean_absolute_difference_in_changes_between_members_as_percent_of_their_mean_size": 5.5}, "RPBE against r²SCAN+rVV10": {"on_each_member's_sign": {"agree": 3, "disagree": 0}, "on_each_pair's_order": {"agree": 2, "disagree": 0, "too_close_to_tell": 1}, "mean_difference": 1.11, "mean_absolute_difference_as_percent_of_the_mean_size": 112.2, "mean_absolute_difference_in_changes_between_members_as_percent_of_their_mean_size": 4.9}}}, {"quantity": "the adsorption energy, in eV", "methods_and_checks": ["Plane-wave PAW DFT on slabs in VASP 6.6.1, with no zero-point terms. A learned potential proposed the structures, r²SCAN+rVV10 converged them, and any other method is a single point on those. This sort of step hasn't been checked against measurements. Where 17 saddles from the same search were set against experiments, mostly for small molecules on silicon and metals, r²SCAN+rVV10's energy from the gas was off by 0.38 eV on average (70% of their mean size), and too low in 16. These checks, and any counts of repeated searches, are from calculations in our DFT code, another code. The quickest 26 of 28 steps that were searched afresh in both codes had the same sort of outcome, though in one a search found only a part of the path. Their r²SCAN+rVV10 barriers and other energies differed by a mean 0.018 eV (under 2%), and by at most 0.05 eV but for two reaction energies (0.13 and 0.28 eV), whose searches probably found different products. The other 2 weren't compared. RPBE has no dispersion term, so can put a state that dispersion binds, as it does a large adsorbed molecule, far too high. The methods' agreement is therefore also counted without it."], "members": [{"member": "AlN(0001), with NH₂ on three in four of the top Al atoms and NH₃ on the rest; Al and NH₂", "note": "Its own record lists a doubt.", "r²SCAN+rVV10": -1.13, "HSE06-D3(BJ)": -1.01, "rev-vdW-DF2": -1.02, "RPBE": -0.48}, {"member": "AlN(10-10), with one NH₂ on each top Al and one H on each top N; Al and NH₂", "r²SCAN+rVV10": -1.51, "HSE06-D3(BJ)": -1.4, "rev-vdW-DF2": -1.41, "RPBE": -0.71}, {"member": "GaN(10-10), with one NH₂ on each top Ga and one H on each top N; Ga and NH₂", "r²SCAN+rVV10": -1.56, "HSE06-D3(BJ)": -1.45, "rev-vdW-DF2": -1.44, "RPBE": -0.76}], "agreement": {"margin": 0.03, "all methods but RPBE": {"on_each_member's_sign": {"agree": 3, "disagree": 0}, "on_each_pair's_order": {"agree": 2, "disagree": 0, "too_close_to_tell": 1}}, "all methods": {"on_each_member's_sign": {"agree": 3, "disagree": 0}, "on_each_pair's_order": {"agree": 2, "disagree": 0, "too_close_to_tell": 1}}, "HSE06-D3(BJ) against r²SCAN+rVV10": {"on_each_member's_sign": {"agree": 3, "disagree": 0}, "on_each_pair's_order": {"agree": 3, "disagree": 0}, "mean_difference": 0.113, "mean_absolute_difference_as_percent_of_the_mean_size": 8.1, "mean_absolute_difference_in_changes_between_members_as_percent_of_their_mean_size": 2.3}, "rev-vdW-DF2 against r²SCAN+rVV10": {"on_each_member's_sign": {"agree": 3, "disagree": 0}, "on_each_pair's_order": {"agree": 2, "disagree": 0, "too_close_to_tell": 1}, "mean_difference": 0.11, "mean_absolute_difference_as_percent_of_the_mean_size": 7.9, "mean_absolute_difference_in_changes_between_members_as_percent_of_their_mean_size": 4.7}, "RPBE against r²SCAN+rVV10": {"on_each_member's_sign": {"agree": 3, "disagree": 0}, "on_each_pair's_order": {"agree": 3, "disagree": 0}, "mean_difference": 0.75, "mean_absolute_difference_as_percent_of_the_mean_size": 53.6, "mean_absolute_difference_in_changes_between_members_as_percent_of_their_mean_size": 34.9}}}, {"quantity": "the reaction energy, in eV", "methods_and_checks": ["Plane-wave PAW DFT on slabs in VASP 6.6.1, with no zero-point terms. A learned potential proposed the structures, r²SCAN+rVV10 converged them, and any other method is a single point on those. This sort of step hasn't been checked against measurements. Where 17 saddles from the same search were set against experiments, mostly for small molecules on silicon and metals, r²SCAN+rVV10's energy from the gas was off by 0.38 eV on average (70% of their mean size), and too low in 16. These checks, and any counts of repeated searches, are from calculations in our DFT code, another code. The quickest 26 of 28 steps that were searched afresh in both codes had the same sort of outcome, though in one a search found only a part of the path. Their r²SCAN+rVV10 barriers and other energies differed by a mean 0.018 eV (under 2%), and by at most 0.05 eV but for two reaction energies (0.13 and 0.28 eV), whose searches probably found different products. The other 2 weren't compared. RPBE has no dispersion term, so can put a state that dispersion binds, as it does a large adsorbed molecule, far too high. The methods' agreement is therefore also counted without it."], "members": [{"member": "AlN(0001), with NH₂ on three in four of the top Al atoms and NH₃ on the rest; Al and NH₂", "note": "Its own record lists a doubt.", "r²SCAN+rVV10": -1.71, "HSE06-D3(BJ)": -1.55, "rev-vdW-DF2": -1.66, "RPBE": -1.95}, {"member": "AlN(10-10), with one NH₂ on each top Al and one H on each top N; Al and NH₂", "r²SCAN+rVV10": -1.44, "HSE06-D3(BJ)": -1.31, "rev-vdW-DF2": -1.37, "RPBE": -1.56}, {"member": "GaN(10-10), with one NH₂ on each top Ga and one H on each top N; Ga and NH₂", "note": "It's to the lowest product found. The path's own is -0.78 eV in r²SCAN+rVV10.", "r²SCAN+rVV10": -0.94, "HSE06-D3(BJ)": -0.84, "rev-vdW-DF2": -0.9, "RPBE": -1.08}], "agreement": {"margin": 0.03, "all methods but RPBE": {"on_each_member's_sign": {"agree": 3, "disagree": 0}, "on_each_pair's_order": {"agree": 3, "disagree": 0}}, "all methods": {"on_each_member's_sign": {"agree": 3, "disagree": 0}, "on_each_pair's_order": {"agree": 3, "disagree": 0}}, "HSE06-D3(BJ) against r²SCAN+rVV10": {"on_each_member's_sign": {"agree": 3, "disagree": 0}, "on_each_pair's_order": {"agree": 3, "disagree": 0}, "mean_difference": 0.13, "mean_absolute_difference_as_percent_of_the_mean_size": 9.5, "mean_absolute_difference_in_changes_between_members_as_percent_of_their_mean_size": 7.8}, "rev-vdW-DF2 against r²SCAN+rVV10": {"on_each_member's_sign": {"agree": 3, "disagree": 0}, "on_each_pair's_order": {"agree": 3, "disagree": 0}, "mean_difference": 0.0533, "mean_absolute_difference_as_percent_of_the_mean_size": 3.9, "mean_absolute_difference_in_changes_between_members_as_percent_of_their_mean_size": 3.9}, "RPBE against r²SCAN+rVV10": {"on_each_member's_sign": {"agree": 3, "disagree": 0}, "on_each_pair's_order": {"agree": 3, "disagree": 0}, "mean_difference": -0.167, "mean_absolute_difference_as_percent_of_the_mean_size": 12.2, "mean_absolute_difference_in_changes_between_members_as_percent_of_their_mean_size": 15.6}}}]}